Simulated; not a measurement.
{"material": "amorphous SiO₂/largely crystalline HfO₂ with an oxide layer of 50% Ta and 50% Y, at 3.6×10¹⁴ cations/cm²", "family": "thinner and thicker dipole layers between amorphous silica and largely crystalline hafnia", "design": {"dopant": "Y", "codopant": "Ta", "share": 50, "cations": 4}, "added_cations_1e14_per_cm2": {"Ta": 1.81, "Y": 1.81}, "method": "Learned potentials made this structure. NEP89 quenched the two films, and PET-MAD relaxed them, and then, with every mass set to 25 u, melted the middle of the stack at 5000 K, held it at 3200 K for 4.5 ps, cooled it to 1400 K in 9 ps and then to 100 K, and relaxed it. r²SCAN at 500 eV (PAW, Γ point, dipole correction) then relaxed it for up to 12 steps, towards 0.12 eV/Å. Atoms tagged 0 stayed where the potentials put them, and those tagged 2 moved as one body. The undoped stacks' and crystalline oxides' values were calculated beforehand in the DFT code, with the same PAW files. A threshold shift is the vacuum step of a blank, which is the same stack with a layer of HfO₂, less this stack's. The blank's layer has as many cations as this one. What HSE06 adds to the blank is taken from a blank with eight. No cell was tested for whether bonds still join the silica to the hafnia.", "check_against_measurements": "At this dose the method failed its check. With La, Al and Y, mean shifts from the blank were 0.165 V off, where predicting no shift gives 0.166, though the three came out in the measured order. From the stack with no layer, which wasn't the check's zero, they were 0.05 V off. The measured values were interpolated or scaled from other doses, and the other elements and quantities are unchecked at this one. Measured with Ta alone, in other stacks: about +0.1 V from a cap of unknown dose (Sato et al., VLSI Symposium 2008). Measured with Y alone, in other stacks: −0.14 V for 0.1 nm of its oxide, and −0.22 V for 0.7 nm (Zheng et al., IEEE Transactions on Electron Devices, 2022).", "limits": "There is no silicon channel, gate metal or fixed charge, and the layer was put at the interface by hand. The potentials have no explicit long-range electrostatics. PET-MAD's energies favour large dipoles more than r²SCAN's do, so it probably exaggerates differences between layers. The slab's free faces can set its gap. The melt's height is fixed by an assumed volume for each oxide, which the added thickness mostly repeats.", "note": "This is one small glass. Its step scatters from glass to glass by 0.6 to 1.2 V, depending on the layer, so only the mean of many is a prediction. A state's shares are as the DFT code divides it among the atoms, and another division would give other shares.", "zero_of_the_shifts": "The blank only adds HfO₂ to HfO₂, which should shift nothing, yet its vacuum step lies 0.21 ± 0.05 V from that of the stack with no layer, for an unknown cause. So the zero of these shifts is unsure by about that much, and those from the blank were mostly more negative than the measured ones. This layer's mean shift is negative from the blank and positive from the stack with no layer, so the calculation doesn't show which way it moves a threshold.", "threshold_shift_of_all_cells_V": {"mean": -0.13, "standard_error": 0.082, "cells": 127, "mean_from_the_stack_with_no_layer": 0.084}, "r2SCAN": {"vacuum_step_hafnia_less_silica_eV": -2.084, "slab_gap_eV": 3.975, "highest_filled_state_shares": {"O": 0.96, "Si": 0.02, "Hf": 0.02, "Ta": 0.0, "Y": 0.0}, "lowest_empty_state_shares": {"O": 0.39, "Si": 0.0, "Hf": 0.6, "Ta": 0.01, "Y": 0.0}, "threshold_shift_V": 1.399, "largest_force_left_eV_per_angstrom": 0.072, "dopants": {"Ta": {"effective_coordination_number": 4.48, "oxygen_bond_angstrom": 1.905, "share_of_its_oxygens_on_Si": 0.2, "share_of_its_oxygens_on_Hf": 0.7}, "Y": {"effective_coordination_number": 5.14, "oxygen_bond_angstrom": 2.259, "share_of_its_oxygens_on_Si": 0.09, "share_of_its_oxygens_on_Hf": 0.82}}, "Si_O_Si_bridges": 45, "oxygens_on_one_Si": 6, "O_O_bonds": 0}, "structure_from_the_learned_potentials": {"cell_angstrom": [10.5, 10.5, 28.0], "elements": "O O O Si O Si Si Si O O O O O O Si O Si Si O O O O O O Si O Si O O Si Si Si O Si O O O Si Si O O O O O O O O Si O O O Si O Si O O O O O O Si O Si O Si O Si O Si O Si O O O O O O O Hf O O O O O O Hf Hf Hf O Hf O Hf O O Hf O O O O O O O O O O Hf O O Hf O O O O Hf O Hf Hf O O O O Hf O Hf O O Hf O O O Hf Hf O O Hf Hf Hf Hf O Hf Hf O O Hf O O O Ta O Y O O Y O O Ta", "tags": "101000111111111001111000110001010101111100111011101011100000001001110000112112112122122211111222121211211222112211112222212112211111212222212221111111111111", "positions_angstrom": [[5.846, 7.669, 11.397], [4.009, 0.845, 5.729], [1.429, 1.78, 11.949], [4.506, 9.771, 5.844], [3.148, 3.468, 6.196], [2.521, 4.906, 6.793], [3.079, 4.97, 9.74], [9.051, 2.972, 9.261], [4.707, 9.958, 12.337], [9.692, 5.549, 13.766], [9.734, 0.264, 11.911], [9.098, 8.049, 12.621], [1.68, 5.637, 10.07], [7.792, 5.557, 12.228], [5.438, 2.46, 11.971], [4.399, 2.02, 8.089], [7.486, 9.611, 6.035], [4.71, 1.078, 9.449], [3.88, 2.319, 12.382], [3.257, 0.907, 10.18], [7.334, 9.791, 11.888], [7.993, 0.663, 5.894], [10.472, 0.589, 6.279], [8.596, 8.468, 5.621], [6.009, 8.977, 12.346], [6.721, 5.568, 9.923], [9.773, 7.464, 6.177], [3.448, 8.718, 5.133], [9.188, 4.302, 8.306], [2.796, 2.106, 11.183], [3.411, 1.947, 6.792], [9.45, 3.907, 14.121], [0.634, 7.739, 5.288], [10.326, 1.801, 11.774], [2.069, 1.305, 7.45], [10.046, 6.128, 11.187], [7.979, 3.446, 14.754], [8.865, 9.385, 11.638], [1.068, 6.711, 11.09], [7.948, 3.384, 10.381], [2.666, 6.396, 6.085], [0.243, 10.16, 8.674], [9.036, 8.868, 10.094], [2.925, 3.451, 10.265], [9.725, 2.873, 12.879], [9.349, 5.873, 6.104], [5.568, 10.171, 9.484], [9.135, 6.411, 12.47], [0.972, 8.074, 10.169], [8.902, 1.745, 8.172], [5.647, 1.931, 10.465], [9.834, 4.478, 6.818], [4.207, 5.854, 10.479], [7.151, 4.586, 11.103], [10.194, 2.407, 10.263], [1.863, 9.152, 6.973], [10.144, 7.732, 7.754], [6.03, 9.548, 5.262], [9.42, 3.087, 6.013], [0.948, 4.583, 6.967], [9.185, 1.55, 6.572], [3.348, 5.159, 8.15], [5.57, 6.654, 10.19], [7.209, 9.273, 7.598], [2.166, 7.961, 5.859], [6.307, 1.883, 13.217], [10.347, 8.65, 9.138], [5.886, 4.008, 11.914], [1.078, 0.036, 7.334], [4.611, 9.432, 7.442], [5.838, 8.989, 8.396], [5.655, 7.423, 8.785], [0.642, 4.437, 19.16], [0.587, 9.467, 17.408], [1.714, 4.297, 22.815], [0.468, 8.113, 15.258], [5.847, 7.765, 19.182], [4.153, 0.788, 22.865], [4.325, 9.745, 14.273], [8.777, 3.0, 17.823], [1.75, 2.55, 20.858], [2.356, 10.021, 13.927], [1.713, 0.797, 22.811], [6.966, 7.791, 22.816], [0.697, 0.803, 19.259], [5.591, 4.291, 21.342], [0.343, 4.294, 21.339], [8.259, 6.04, 22.439], [8.737, 5.851, 17.522], [7.204, 2.322, 18.797], [3.584, 7.955, 15.273], [2.005, 6.072, 18.686], [6.119, 4.248, 18.974], [4.156, 4.29, 22.866], [5.591, 0.789, 21.343], [9.404, 0.793, 22.867], [0.056, 0.596, 15.358], [1.752, 9.542, 20.857], [0.915, 2.601, 17.352], [9.407, 4.292, 22.865], [8.526, 9.316, 17.123], [0.608, 7.711, 19.209], [9.722, 2.545, 21.049], [3.746, 2.606, 17.324], [0.008, 3.909, 15.332], [8.257, 9.54, 22.441], [9.727, 9.545, 21.052], [4.474, 2.54, 21.052], [7.18, 9.459, 18.649], [3.284, 5.846, 16.872], [7.001, 6.042, 20.856], [9.725, 6.042, 21.046], [3.118, 7.892, 18.519], [4.604, 4.431, 17.366], [3.248, 4.423, 18.98], [10.193, 4.295, 17.277], [8.256, 2.542, 22.442], [4.476, 9.539, 21.049], [7.002, 9.536, 20.858], [6.966, 4.294, 22.812], [1.715, 7.79, 22.809], [4.59, 0.757, 17.346], [1.752, 6.038, 20.853], [9.792, 7.769, 17.58], [0.751, 6.148, 17.063], [4.476, 6.04, 21.049], [0.34, 0.795, 21.342], [8.293, 0.662, 18.989], [3.224, 0.748, 18.965], [5.789, 0.773, 19.126], [1.997, 9.659, 18.793], [2.199, 2.565, 18.799], [9.407, 7.79, 22.862], [5.599, 9.419, 17.184], [0.343, 7.791, 21.337], [5.594, 7.789, 21.342], [3.007, 6.039, 22.438], [3.006, 2.541, 22.44], [4.156, 7.789, 22.866], [7.131, 6.19, 18.742], [3.007, 9.538, 22.44], [6.999, 2.54, 20.859], [6.963, 0.79, 22.812], [4.496, 7.691, 17.053], [5.98, 8.602, 13.928], [4.976, 0.927, 15.235], [1.704, 6.783, 12.575], [6.282, 2.54, 15.012], [5.842, 6.165, 17.151], [1.773, 6.548, 14.732], [2.913, 10.141, 16.689], [6.418, 2.021, 16.92], [9.855, 0.91, 17.451], [5.164, 3.918, 15.365], [8.381, 7.8, 19.082], [1.312, 9.81, 15.438]]}, "structure_after_r2SCAN": {"cell_angstrom": [10.5, 10.5, 28.0], "elements": "O O O Si O Si Si Si O O O O O O Si O Si Si O O O O O O Si O Si O O Si Si Si O Si O O O Si Si O O O O O O O O Si O O O Si O Si O O O O O O Si O Si O Si O Si O Si O Si O O O O O O O Hf O O O O O O Hf Hf Hf O Hf O Hf O O Hf O O O O O O O O O O Hf O O Hf O O O O Hf O Hf Hf O O O O Hf O Hf O O Hf O O O Hf Hf O O Hf Hf Hf Hf O Hf Hf O O Hf O O O Ta O Y O O Y O O Ta", "tags": "101000111111111001111000110001010101111100111011101011100000001001110000112112112122122211111222121211211222112211112222212112211111212222212221111111111111", "positions_angstrom": [[5.934, 7.594, 11.359], [4.009, 0.845, 5.729], [1.482, 1.757, 11.923], [4.506, 9.771, 5.844], [3.148, 3.468, 6.196], [2.521, 4.906, 6.793], [3.067, 4.954, 9.733], [9.072, 2.97, 9.25], [4.761, 9.867, 12.26], [9.682, 5.535, 13.661], [9.774, 0.259, 11.863], [9.134, 8.055, 12.605], [1.617, 5.533, 10.017], [7.766, 5.612, 12.121], [5.498, 2.426, 11.923], [4.399, 2.02, 8.089], [7.486, 9.611, 6.035], [4.733, 1.07, 9.42], [3.954, 2.246, 12.375], [3.295, 0.881, 10.169], [7.367, 9.763, 11.847], [7.993, 0.663, 5.894], [10.472, 0.589, 6.279], [8.596, 8.468, 5.621], [6.072, 8.905, 12.291], [6.601, 5.446, 9.844], [9.773, 7.464, 6.177], [3.448, 8.718, 5.133], [9.188, 4.302, 8.306], [2.857, 2.078, 11.175], [3.411, 1.947, 6.792], [9.551, 3.898, 14.006], [0.634, 7.739, 5.288], [10.386, 1.781, 11.699], [2.069, 1.305, 7.45], [10.013, 6.157, 11.095], [8.129, 3.389, 14.686], [8.902, 9.381, 11.607], [1.057, 6.665, 11.001], [7.989, 3.369, 10.396], [2.666, 6.396, 6.085], [0.243, 10.16, 8.674], [9.071, 8.835, 10.082], [3.004, 3.442, 10.292], [9.795, 2.875, 12.773], [9.349, 5.873, 6.104], [5.595, 10.172, 9.478], [9.124, 6.427, 12.392], [1.029, 8.038, 10.1], [8.902, 1.745, 8.172], [5.677, 1.955, 10.4], [9.834, 4.478, 6.818], [4.129, 5.917, 10.483], [7.139, 4.567, 11.06], [10.257, 2.406, 10.203], [1.863, 9.152, 6.973], [10.144, 7.732, 7.754], [6.03, 9.548, 5.262], [9.42, 3.087, 6.013], [0.948, 4.583, 6.967], [9.185, 1.55, 6.572], [3.348, 5.159, 8.15], [5.542, 6.615, 10.157], [7.209, 9.273, 7.598], [2.166, 7.961, 5.859], [6.451, 1.797, 13.076], [10.374, 8.641, 9.119], [5.912, 3.984, 11.934], [1.078, 0.036, 7.334], [4.611, 9.432, 7.442], [5.838, 8.989, 8.396], [5.655, 7.423, 8.785], [0.83, 4.316, 18.969], [0.744, 9.364, 17.236], [1.931, 4.174, 22.621], [0.532, 7.977, 15.145], [6.04, 7.642, 18.994], [4.37, 0.664, 22.67], [4.371, 9.666, 14.178], [8.965, 2.891, 17.66], [1.966, 2.427, 20.664], [2.414, 9.878, 13.737], [1.93, 0.674, 22.617], [7.183, 7.668, 22.621], [0.897, 0.702, 19.063], [5.808, 4.168, 21.147], [0.56, 4.17, 21.145], [8.476, 5.917, 22.245], [8.925, 5.73, 17.344], [7.393, 2.196, 18.611], [3.633, 7.834, 15.133], [2.199, 5.959, 18.502], [6.31, 4.126, 18.806], [4.373, 4.166, 22.671], [5.807, 0.666, 21.148], [9.621, 0.669, 22.673], [0.15, 0.479, 15.175], [1.968, 9.418, 20.663], [1.094, 2.496, 17.143], [9.624, 4.168, 22.671], [8.681, 9.197, 16.92], [0.8, 7.589, 19.015], [9.939, 2.421, 20.855], [3.929, 2.487, 17.177], [0.205, 3.93, 15.135], [8.474, 9.416, 22.246], [9.944, 9.422, 20.857], [4.691, 2.416, 20.858], [7.356, 9.34, 18.437], [3.469, 5.714, 16.719], [7.218, 5.919, 20.662], [9.942, 5.919, 20.852], [3.305, 7.784, 18.316], [4.789, 4.308, 17.222], [3.43, 4.302, 18.82], [10.375, 4.187, 17.102], [8.473, 2.418, 22.248], [4.693, 9.415, 20.855], [7.219, 9.413, 20.664], [7.182, 4.17, 22.618], [1.932, 7.667, 22.615], [4.76, 0.636, 17.167], [1.969, 5.915, 20.659], [9.969, 7.653, 17.366], [0.94, 6.031, 16.888], [4.693, 5.916, 20.855], [0.557, 0.672, 21.148], [8.479, 0.537, 18.804], [3.413, 0.605, 18.779], [5.978, 0.652, 18.943], [2.181, 9.534, 18.596], [2.376, 2.434, 18.598], [9.624, 7.667, 22.668], [5.732, 9.288, 16.992], [0.56, 7.668, 21.143], [5.811, 7.666, 21.148], [3.224, 5.916, 22.243], [3.223, 2.418, 22.246], [4.373, 7.666, 22.672], [7.32, 6.076, 18.548], [3.224, 9.415, 22.245], [7.216, 2.417, 20.665], [7.18, 0.667, 22.618], [4.663, 7.544, 16.836], [6.03, 8.526, 13.875], [5.097, 0.855, 15.081], [1.705, 6.697, 12.48], [6.436, 2.438, 14.87], [6.029, 6.038, 16.967], [1.84, 6.381, 14.594], [3.036, 10.084, 16.456], [6.614, 1.868, 16.747], [10.026, 0.806, 17.278], [5.316, 3.804, 15.23], [8.566, 7.691, 18.878], [1.394, 9.68, 15.254]]}, "run_times": ["melt and quench of 2 cells with the learned potential PET-MAD, 64 runs (156 atoms): 2,221 to 5,518 s each on 4 vCPUs (AMD EPYC, Intel Xeon).", "r²SCAN relaxation, 127 runs (156 atoms): 96 to 543 s each on 16 vCPUs (AMD EPYC, Intel Xeon).", "HSE06 single point, 4 runs (156 atoms): 345 to 803 s each on 16 vCPUs (AMD EPYC, Intel Xeon)."]}